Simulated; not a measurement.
{"formula": "KNiPuBr6", "space_group": "P-31c", "property": "Bader charges", "method": {"name": "r²SCAN+U (U = 2.4 eV on Ni and 1 eV on Pu), with Bader's analysis of the density", "program": "our DFT code", "known_error": "In our tests on over 100 crystals, our DFT code's and VASP's mean charges of an element differed by 0.01 e in the median, and by about 0.3 e at most, in perchlorates, where our DFT code's match a calculation with all the electrons."}, "notes": ["A Bader charge is not an oxidation state: in a salt it's usually smaller, and in an alloy it also counts how the atoms share the space.", "Our own script averages the atoms' charges, and gives any maximum of the density on a bond between two like atoms of a non-metal or metalloid to those atoms.", "The values leave out spin–orbit coupling.", "The remaining notes are on the crystal's structure and ground state.", "In our tests on five chlorides and bromides, the gap in r²SCAN with a U was up to 1.5 eV too narrow.", "With spin–orbit coupling a gap in r²SCAN+U is usually too narrow, so it needn't be nearer the real one than the gap without.", "r²SCAN+U can choose the wrong magnetic order, or give one to a crystal that really has none."], "caution": "The crystal's structure or ground state is in some doubt; see the notes after the results.", "values": {"mean_charges_e": {"K": 0.87, "Ni": 1.06, "Pu": 1.96, "Br": -0.65}, "mean_basin_volumes_Å3": {"K": 23.1, "Ni": 11.5, "Pu": 21.7, "Br": 40.6}}, "structure": {"cell": {"a": 7.121, "c": 14.15}, "sites": [["K", "2b", 0, 0, 0], ["Ni", "2c", "1/3", "2/3", 0.25], ["Pu", "2d", "2/3", "1/3", 0.25], ["Br", "12i", 0.0315, 0.3805, 0.1419]], "relaxed_in": "r²SCAN+U (U = 2.4 eV on Ni and 1 eV on Pu)", "starting_structure": "a calculated one from the Alexandria database"}, "ground_state": {"method": "r²SCAN+U", "program": "our DFT code", "energy_above_hull_meV_per_atom": 44, "magnetic_order": "antiferromagnetic", "kind_of_order_is_decided_in_this_method": false}, "notes_on_the_results": {"notes": ["The basins leave out 3% of the cell, where the density is under 0.001 electrons per bohr³.", "The remaining notes are on the crystal's structure and ground state.", "The ground state's moments on plutonium are the spins alone, without the orbital moments that spin–orbit coupling brings. The real moments on plutonium, and their order, may be quite different, or they may vanish.", "The magnetic order is undecided, since the lowest states are too close to rank with confidence.", "An order of the f orbitals shifts atoms by up to 0.01 Å, which is averaged out in the structure that is given."]}, "run_times": {"this_property": ["Our DFT code, r²SCAN+U single point with Bader charges (18 atoms, 75 k-points, spin-polarised): 2.3 min on 16 vCPUs (Intel Xeon)."]}}